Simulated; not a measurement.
{"formula": "C12H12N6O8", "space_group": "P2_1/c", "property": "relaxed structure and formation energy", "method": {"name": "r²SCAN+rVV10", "program": "dft", "known_error": "On molecular and organic crystals with hydrogen in our tests, none with a Hubbard U, it put 14 formation energies 0.1 eV per atom below their measured enthalpies, and made volumes 5% too small, on average. Its competing phases and elements may have used any of our builds. Put on one zero, their energies agreed within 0.13 meV per atom in nine of ten, but about one magnetic run in fifty ended in another state."}, "notes": ["The hull is built from a list of measured and predicted phases of these elements, in the same method. Most of those were relaxed by a learned potential and then loosely by DFT, which in a few left the potential's cell as it was.", "The formation energy leaves out zero-point energy, which matters with so much hydrogen, and in our tests those of compounds rich in N–H bonds lay 0.06 to 0.19 eV per atom below their measured enthalpies.", "The cohesive energy is relative to free atoms, and not to free molecules.", "An organic compound can lie far above the hull and still keep, since its bonds change only over high barriers.", "The groups are judged by their atoms' distances, and leave out bonds to metals.", "A label such as C1 counts that element's sites, in the structure's order.", "The formation energy is relative to graphite, H₂ molecules, O₂ molecules and N₂ molecules.", "Our list of phases has no other structure of this formula, so none was compared.", "In a crystal of molecules, the gap in r²SCAN+rVV10 was typically 35 to 45% narrower than by G₀W₀ in our tests."], "structure": {"cell": {"a": 5.175, "b": 6.324, "c": 21.667, "beta": 99.14}, "sites": [["C", "4e", 0.0546, 0.2311, 0.3337], ["C", "4e", 0.1376, 0.5769, 0.3837], ["C", "4e", 0.3149, 0.8687, 0.8376], ["C", "4e", 0.3248, 0.0065, 0.5401], ["C", "4e", 0.3675, 0.1814, 0.506], ["C", "4e", 0.3955, 0.0496, 0.8004], ["H", "4e", 0.135, 0.6438, 0.5984], ["H", "4e", 0.1896, 0.0075, 0.5735], ["H", "4e", 0.2094, 0.7452, 0.3044], ["H", "4e", 0.2717, 0.1689, 0.0109], ["H", "4e", 0.2962, 0.1528, 0.2696], ["H", "4e", 0.4879, 0.7148, 0.3607], ["O", "4e", 0.0677, 0.5655, 0.1711], ["O", "4e", 0.0933, 0.6986, 0.4244], ["O", "4e", 0.4126, 0.656, 0.5647], ["O", "4e", 0.4172, 0.5426, 0.7277], ["N", "4e", 0.0156, 0.1159, 0.8763], ["N", "4e", 0.246, 0.2275, 0.7978], ["N", "4e", 0.4564, 0.6761, 0.0341]], "relaxed_in": "r²SCAN+rVV10", "before_relaxation": {"source": "a measured one from the Crystallography Open Database", "space_group": "P2_1/c", "cell": {"a": 5.258, "b": 6.478, "c": 22.212, "beta": 97.83}, "sites": [["C", "4e", 0.0616, 0.2397, 0.3345], ["C", "4e", 0.1349, 0.5784, 0.3828], ["C", "4e", 0.3165, 0.8685, 0.8386], ["C", "4e", 0.3282, 0.0083, 0.54], ["C", "4e", 0.3745, 0.1786, 0.5072], ["C", "4e", 0.3955, 0.0427, 0.8008], ["H", "4e", 0.1095, 0.637, 0.6045], ["H", "4e", 0.2097, 0.0155, 0.5674], ["H", "4e", 0.2371, 0.7373, 0.3113], ["H", "4e", 0.2871, 0.1992, 0.0124], ["H", "4e", 0.2907, 0.182, 0.2757], ["H", "4e", 0.4702, 0.6909, 0.3611], ["O", "4e", 0.0532, 0.5771, 0.1696], ["O", "4e", 0.0877, 0.6966, 0.4224], ["O", "4e", 0.4083, 0.6636, 0.5639], ["O", "4e", 0.4227, 0.5315, 0.7279], ["N", "4e", 0.0169, 0.1101, 0.8754], ["N", "4e", 0.2512, 0.2172, 0.7988], ["N", "4e", 0.453, 0.6717, 0.0331]]}}, "values": {"formation_energy_eV_per_atom": -0.424, "energy_above_hull_meV_per_atom": 236, "cohesive_energy_eV_per_atom": 4.95, "band_gap_eV": 2.69, "gap_is_direct": false, "least_direct_gap_eV": 2.72, "density_g_per_cm3": 1.75, "volume_Å3_per_atom": 9.21, "magnetic_order": "none", "covalent_groups_of_non_metals_per_formula_unit": {"C4H4N2O3": 2, "C4H4N2O2": 1}, "dimensions_of_bonding": 0, "is_polar": false, "nearest_neighbours_Å": {"H–N": 1.03, "C–H": 1.08, "C–O": 1.22, "O–N": 1.29}, "neighbours": {"C1": "1 O at 1.22 Å and 2 N at 1.37 and 1.38 Å", "C2 and C6": "1 O at 1.22 Å, 1 N at 1.36 to 1.37 Å and 1 C at 1.50 Å", "C3": "2 H at 1.09 and 1.10 Å (106° apart) and 2 C at 1.50 Å (C–C–C 116°)", "C4 and C5": "1 H at 1.08 Å, 1 N at 1.36 Å and 1 C at 1.37 Å (N–C–C 121°)", "H1 and H5": "1 N at 1.03 to 1.04 Å, facing 1 O at 1.71 Å (N–H···O 170 to 173°)", "H2, H3, H4 and H6": "1 C at 1.08 to 1.10 Å", "O1, O2 and O4": "1 C at 1.22 Å", "O3": "1 N at 1.29 Å", "N1 and N2": "1 H at 1.03 to 1.04 Å and 2 C at 1.36 to 1.38 Å (C–N–C 126°)", "N3": "1 O at 1.29 Å and 2 C at 1.36 Å"}, "lowest_mixture_of_other_formulas": [{"formula": "NH4HCO3", "space_group": "Pccn", "share_of_atoms": 0.526, "formation_energy_eV_per_atom": -0.965, "structure_is_from": "the Materials Project"}, {"formula": "C3H3O3N3", "space_group": "C2/c", "share_of_atoms": 0.21, "formation_energy_eV_per_atom": -0.711, "structure_is_from": "the Materials Project"}, {"formula": "C", "share_of_atoms": 0.21}, {"formula": "N2", "space_group": "P4_2/mnm", "share_of_atoms": 0.053, "formation_energy_eV_per_atom": -0.047, "structure_is_from": "the Materials Project"}], "energy_above_that_mixture_meV_per_atom": 236}, "measured": ["Measured at an unlisted temperature: a = 5.258 Å, b = 6.478 Å, c = 22.212 Å and β = 97.83° (Babu et al., Molecular Pharmaceutics, 2007; COD 1505207). The relaxed volume is 6.6% smaller. In the measured cell, the relaxed fractional coordinates put every atom but H within 0.11 Å of its measured place, and every H within 0.24 Å. A measured place of H is often rough, above all where it was found with X-rays, which hardly see H and put it too near the atom that it is bonded to.", "Measured: volume 9.86 Å³/atom (293 K, diffraction)."], "notes_on_the_results": {"notes": ["DFT reaches this structure both by itself and after a learned potential has taken the relaxation's first steps. No distortion of lower symmetry was looked for, except any that an order of spins or orbitals brings, so the crystal may be unstable against one.", "Its volume ends 7% smaller than in the measured structure from which it began. The calculation leaves out thermal and zero-point expansion.", "The strongest bonds, judged by their lengths, form separate C₄H₄O₃N₂ and C₄H₄O₂N₂ groups, and the shortest contact between those is H–O at 1.71 Å. That joins two of one kind of part, and not parts of different kinds. Between atoms other than H it is O–N at 2.74 Å.", "No moments survive from a start with parallel spins.", "The band gap is indirect, from a point near k = (0.24, 0.11, −0.57) to the zone-boundary point k = (0.5, 0.5, −0.5). The least direct gap lies at the zone-boundary point k = (0.5, 0.5, 0). Here k is in the reciprocal axes of the conventional cell."]}, "run_times": {"relaxation_and_ground_state": ["The learned potential PET-MAD, first guess at the structure, which DFT may not use (76 atoms): 30 s on 4 vCPUs (AMD EPYC).", "r²SCAN+rVV10 single point, 2 runs (76 atoms, 18 k-points, spin-polarised): 15 to 21 s each on 16 vCPUs (Intel Xeon).", "r²SCAN+rVV10 relaxation, 4 runs (76 atoms): from 21 s (12 k-points, 8 steps) to 53 s (18 k-points, 13 steps) on 16 vCPUs (Intel Xeon), summing to 2.1 min.", "r²SCAN+rVV10 single point with band energies, 3 runs (76 atoms, 18 k-points): from 21 s (bands at 48 k-points) to 43 s (bands at 60 k-points) on 16 vCPUs, summing to 90 s.", "Together these used 69 vCPU-minutes."]}}